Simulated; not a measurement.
{"formula": "C6H14Cl2N2O2Pt", "space_group": "Pc", "property": "refractive index and optical absorption", "method": {"name": "r²SCAN+rVV10 by independent particles, moved to HSE06's gap, without excitons, local fields, phonons or spin–orbit coupling", "program": "dft", "known_error": "In our tests on three crystals of molecules or rare-gas atoms the refractive index was 6 to 9% too high, partly because their relaxed cells are denser than the measured ones."}, "notes": ["If p, d or f levels of Pt form a band edge, spin–orbit coupling mixes them, which can brighten a weak or forbidden transition, though not one that parity forbids, and can shrink the spread between polarisations.", "If this gap lies between the filled and the empty d levels of Pt, excitations within that shell can absorb light far below it.", "The onsets rest on HSE06's gap, which is too narrow in such crystals, and leave out excitons, which lower a real edge and so take back much of that error, or reverse it. In our two tests, that gap lay 0.3 and 0.4 eV above the measured edge of absorption.", "Coordinates of k are in the reciprocal axes of the conventional cell.", "The remaining notes are on the crystal's structure and ground state.", "In a crystal of molecules, the gap in r²SCAN+rVV10 was typically 35 to 45% narrower than by G₀W₀ in our tests.", "With spin–orbit coupling a gap in r²SCAN+rVV10 is usually too narrow, so it needn't be nearer the real one than the gap without."], "caution": "Some of these results are doubtful; see the notes after them.", "structure": {"cell": {"a": 4.238, "b": 10.364, "c": 12.509, "beta": 103.48}, "sites": [["N", "2a", 0, 0.1143, 0], ["N", "2a", 0.3489, 0.2905, 0.2869], ["H", "2a", 0.0808, 0.2003, 0.3741], ["H", "2a", 0.0963, 0.2431, 0.5713], ["H", "2a", 0.1944, 0.4341, 0.7968], ["H", "2a", 0.241, 0.4418, 0.4703], ["H", "2a", 0.3854, 0.2973, 0.9666], ["H", "2a", 0.4359, 0.2198, 0.8458], ["H", "2a", 0.3986, 0.3422, 0.6518], ["H", "2a", 0.504, 0.195, 0.5965], ["H", "2a", 0.6319, 0.3814, 0.4843], ["H", "2a", 0.6351, 0.3802, 0.2163], ["H", "2a", 0.687, 0.0082, 0.4249], ["H", "2a", 0.8653, 0.3963, 0.8565], ["H", "2a", 0.9165, 0.3131, 0.7379], ["H", "2a", 0.9466, 0.0851, 0.836], ["Pt", "2a", 0.1712, 0.2002, 0.1463], ["C", "2a", 0.0437, 0.3559, 0.8156], ["C", "2a", 0.0581, 0.144, 0.907], ["C", "2a", 0.256, 0.2555, 0.8889], ["C", "2a", 0.262, 0.2752, 0.3774], ["C", "2a", 0.3438, 0.2787, 0.5805], ["C", "2a", 0.3811, 0.3516, 0.4786], ["O", "2a", 0.5748, 0.3867, 0.2876], ["O", "2a", 0.7922, -0.0106, 0.5019], ["Cl", "2a", 0.4214, 0.0153, 0.226], ["Cl", "2a", 0.9091, 0.3923, 0.0866]], "relaxed_in": "r²SCAN+rVV10", "starting_structure": "a measured one from the Crystallography Open Database"}, "values": {"refractive_index_at_long_wavelengths": 1.75, "electronic_permittivity": 3.07, "refractive_index_at_589_nm": 1.78, "refractive_index_at_589_nm_by_polarisation": {"perpendicular to the bc plane": 1.7, "along b": 1.78, "along c": 1.87}, "birefringence_at_long_wavelengths": 0.148, "birefringence_at_589_nm": 0.169, "abbe_number": 32, "onset_of_direct_absorption_at_1_per_μm_eV": 4.51, "onset_above_band_gap_eV": 0.08, "onset_of_direct_absorption_at_10_per_μm_eV": 4.83, "direct_absorption_at_589_nm_per_μm": 0, "efficiency_of_an_ideal_solar_cell_0.5_μm_thick_by_direct_absorption_percent": 0.0}, "ground_state": {"method": "r²SCAN+rVV10", "program": "dft", "energy_above_hull_meV_per_atom": 320, "magnetic_order": "none"}, "notes_on_the_results": {"notes": ["Every transition is moved up by 1.26 eV, which makes the least direct gap 4.44 eV, as in HSE06. That is also its band gap, to within 0.02 eV.", "The transition across r²SCAN+rVV10's least direct gap, at the zone-boundary point k = (0.5, 0, 0), is forbidden or nearly so: its Kane energy 2|p|²/m is under 0.01 eV. The first transition at that point whose mean Kane energy is 1 eV or more lies 2.12 eV higher.", "Some polarisation reaches 1 per μm at 4.49 eV, and at 4.85 eV all of them do, a spread of 0.36 eV. The first polarisation lies perpendicular to the ab plane and the last nearly perpendicular to the bc plane, 81° apart. In between, the strongest absorption falls back to 1.6 per μm, at 4.69 eV.", "Up to 11 eV, the mean ε₂, smoothed by 0.1 eV, has peaks of 1.7 at 5.3 eV, 1.4 at 5.9 eV and 6.1 at 7.1 eV.", "Spin–orbit coupling, which is left out, narrows the least direct gap by 0.24 eV, and may move the onsets by as much.", "The remaining notes are on the crystal's structure and ground state.", "The crystal's relaxation moved far from the starting structure.", "Its volume ends 6% smaller than in the measured structure from which it began. The calculation leaves out thermal and zero-point expansion."]}, "run_times": {"this_property": ["HSE06 single point with band energies (54 atoms, 12 k-points, bands at 8 k-points): 68 s on 16 vCPUs (Intel Xeon).", "r²SCAN+rVV10 single point with independent-particle optics (54 atoms, 45 k-points, 232 bands, k·p interpolation between the k-points): 76 s on 16 vCPUs (Intel Xeon).", "r²SCAN+rVV10 single point with independent-particle optics (54 atoms, 45 k-points, 1 k-point for the optics, 86 empty bands): 30 s on 16 vCPUs (AMD EPYC).", "Together these used 46 vCPU-minutes."]}}